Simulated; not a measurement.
{"formula": "InAlN2", "space_group": "I-42d", "property": "point defect", "of": {"defect": "Al on In's site"}, "method": {"name": "HSE06 supercell at one k-point, with the atoms held where r²SCAN left them after a search in PBEsol, and corrected for its size", "program": "VASP 6.6.1, with our DFT code for the band gap and the permittivities, and pydefect 0.10.1 for the correction", "known_error": "This sort of defect wasn't checked systematically, but donors' levels deeper than 0.1 eV were 0.3 eV from measured ones on average, and anion vacancies' 0.5 eV."}, "notes": ["Charges from +2 to −2 were calculated, in a supercell of 80 atoms whose images lie 10.3 Å apart. There, at one mean-value k-point, away from Γ, VASP relaxed 13 defect structures with PBEsol, and then, with r²SCAN, the best at each charge that the defect held. A relaxation stops, often at its first step in the second functional, once it is predicted to gain under 4 meV more in the first or 8 meV in the second, and that gain is counted. One that runs out of steps may have up to 50 meV left. The size correction (after Kumagai and Oba) uses a static permittivity of 10.1 to 10.4 by axis.", "VASP then ran HSE06 on one of the defect's structures and on the perfect cell, with the atoms held. Those are the states that were stable in r²SCAN or might become so, and the hybrid hasn't tested any other charge. The valence-band top is the perfect cell's highest level, moved by r²SCAN's step from its k-point to the true top, and the gap of 2.5 eV is HSE06's by our DFT code.", "An electron that might trap itself beside it wasn't sought. Only the nearest neighbours are listed, so longer bonds may be left out.", "The remaining notes are on the crystal's structure and ground state.", "The gap in r²SCAN is typically 20 to 30% too narrow, by our tests."], "caution": "Some of these results are doubtful; see the notes after them.", "values": {"host_band_gap_eV": 2.54, "stable_charges": [0], "transition_levels": []}, "structure": {"cell": {"a": 4.707, "c": 9.184}, "sites": [["In", "4a", 0, 0, 0], ["Al", "4b", 0, 0, 0.5], ["N", "8d", 0.2985, 0.25, 0.125]], "relaxed_in": "r²SCAN", "starting_structure": "a calculated one from the Alexandria database"}, "ground_state": {"method": "r²SCAN", "program": "our DFT code", "energy_above_hull_meV_per_atom": 35, "magnetic_order": "none"}, "notes_on_the_results": {"notes": ["The defect is neutral at every Fermi level, with no level found in the gap. No positive state was found to be stable in the gap. No negative state was found to be stable in the gap.", "Counting from the valence-band top, the study from r²SCAN's energies, in the same gap, has no level in the gap.", "At a charge of 0, it has 4 N at 1.94 Å, where In had 4 N at 2.16 Å.", "HSE06 often makes so wide a gap too narrow, by a few tenths of an eV or, in the widest, by over 2 eV, so levels may lie further from one edge or both than is given, and one just inside the true gap may be missed.", "The remaining notes are on the crystal's structure and ground state.", "Another structure of this formula, one from the Materials Project in space group Pna2_1, lies 22 meV per atom below the crystal."]}, "run_times": {"this_property": ["Our DFT code, r²SCAN single point (8 atoms, 5×5×5 k-mesh): 5 s on 4 vCPUs (AMD EPYC).", "Our DFT code, HSE06 single point (8 atoms, 5×5×5 k-mesh): 16 s on 16 vCPUs (AMD EPYC).", "Our DFT code, r²SCAN single point with band energies (8 atoms, 6×6×6 k-mesh, bands at 4 k-points): 7 s on 4 vCPUs (AMD EPYC).", "Our DFT code, r²SCAN DFPT Γ-point phonons, permittivity and Born charges with their ground state (8 atoms, 128 k-points, further k-points of its own for the field's response): 21 s on 16 vCPUs (AMD EPYC).", "pydefect, finite-size charge corrections, 15 runs: 2 to 4 s each on 4 vCPUs, summing to 33 s.", "Its runs, timed or not, include those on the perfect crystal, and the semilocal search for the defect's structures."]}}